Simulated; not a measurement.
{"material": "amorphous Fe₆₀P₂₄B₁₀Ta₆", "nominal_atomic_percent": {"B": 10.0, "Fe": 60.0, "P": 24.0, "Ta": 6.0}, "how_its_cells_were_made": "The learned potential PET-OMat-S 1.0 cooled 4 melts of about 100 atoms (starting temperature 2300 to 2400 K) at 64 to 67 K/ps, with its pressure corrected to DFT's, to 45% of their starting temperature, and then to 300 K in a few ps. VASP, in r²SCAN at one k-point, with collinear spin from a ferromagnetic start, then relaxed each glass's atoms and volume at 0 K. So fast a quench leaves more disorder than a real glass has, and the composition may really crystallise or unmix.", "cell": "Number 4 of 4. One cell's values scatter about the glass's.", "atoms_in_the_cell": {"B": 10, "Fe": 60, "P": 24, "Ta": 6}, "structure": {"method": "A learned potential's quench, relaxed in r²SCAN by VASP.", "cubic_cell_side_angstrom": 10.482, "positions_angstrom": {"B": [[6.28, 3.59, 6.78], [3.86, 9.11, 8.41], [2.33, 9.02, 7.63], [7.98, 3.66, 6.89], [5.53, 0.68, 6.33], [4.04, 6.76, 10.44], [8.75, 8.41, 9.16], [7.99, 4.0, 3.61], [1.01, 7.96, 7.27], [7.49, 1.54, 9.06]], "Fe": [[6.85, 8.27, 10.14], [2.51, 7.73, 9.28], [6.13, 4.23, 1.85], [9.04, 3.09, 5.29], [3.88, 1.93, 5.0], [3.6, 5.0, 1.26], [4.98, 2.3, 7.42], [10.28, 3.41, 3.17], [1.69, 5.17, 3.36], [4.98, 8.94, 6.59], [9.31, 7.27, 0.27], [2.41, 10.27, 9.43], [6.24, 8.23, 4.02], [5.69, 5.59, 10.0], [5.4, 7.08, 1.54], [9.1, 0.86, 4.16], [9.33, 5.57, 4.17], [7.87, 6.51, 8.79], [6.29, 1.84, 0.27], [0.09, 6.84, 2.49], [9.2, 5.42, 6.93], [5.29, 6.46, 5.74], [7.33, 1.73, 7.05], [0.65, 0.1, 0.94], [1.55, 4.56, 7.23], [7.11, 6.1, 3.17], [8.65, 10.33, 8.33], [8.02, 2.31, 2.38], [5.06, 7.32, 8.46], [8.92, 4.78, 1.78], [1.58, 2.04, 8.28], [3.12, 4.86, 5.29], [2.19, 8.82, 5.56], [3.29, 0.35, 6.95], [2.98, 1.15, 2.55], [6.98, 3.66, 8.78], [5.48, 1.24, 2.55], [0.24, 8.79, 9.15], [4.68, 3.47, 9.74], [4.16, 6.3, 3.4], [2.41, 2.77, 0.09], [4.91, 10.32, 4.52], [1.23, 9.27, 3.09], [4.39, 4.74, 7.64], [3.92, 3.53, 3.3], [0.34, 6.31, 8.5], [0.74, 6.64, 5.62], [9.21, 4.77, 9.76], [0.66, 10.24, 7.2], [4.59, 9.25, 2.37], [7.22, 4.88, 5.46], [10.36, 2.64, 0.51], [7.57, 8.65, 1.93], [9.26, 7.95, 7.0], [4.3, 8.8, 10.46], [2.72, 7.26, 1.54], [9.03, 8.41, 3.92], [2.91, 6.79, 7.05], [2.85, 5.34, 9.44], [0.83, 4.99, 0.9]], "P": [[6.44, 5.56, 7.49], [9.35, 0.92, 6.34], [2.07, 7.32, 3.83], [3.08, 3.01, 6.8], [7.13, 8.48, 7.87], [7.43, 6.26, 0.85], [5.47, 4.71, 4.23], [7.84, 7.03, 5.26], [0.96, 7.06, 0.18], [8.16, 2.94, 0.14], [0.93, 3.99, 9.29], [3.7, 1.56, 9.08], [9.83, 8.93, 1.72], [0.47, 4.45, 5.23], [5.99, 10.14, 0.71], [1.87, 3.24, 2.21], [0.22, 0.61, 9.36], [0.03, 9.0, 5.4], [2.62, 9.7, 1.22], [7.12, 10.42, 3.43], [4.11, 8.09, 4.73], [10.18, 1.31, 2.37], [4.34, 2.66, 1.29], [2.34, 0.29, 4.58]], "Ta": [[5.75, 0.01, 8.67], [7.42, 9.84, 5.84], [1.04, 2.07, 5.72], [8.52, 0.28, 0.34], [6.45, 2.32, 4.7], [9.5, 2.57, 8.25]]}}, "density": {"method": "The volume that VASP's r²SCAN gave after the learned potential's quench.", "known_error": "Against 31 measured amorphous metals it was 3% high on average, and its root-mean-square error in a change was 9%.", "g_per_cm3": 7.62}}